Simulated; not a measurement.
{"subject": "A step of wet etching: the Si–O bond of Si(NH₂)(OH)₂–OSiH₃, attacked in water by two HF, with 3 further water molecules", "context": "The cluster is a free molecule that stands for one site of silicon oxynitride, with no lattice to hold it. The etchant is met in concentrated HF. Clusters and etchants are crossed systematically, so this needn't be a workable etch, and one step's rate isn't a film's etch rate.", "cluster_smiles": "N[Si:1](O)(O)[O:2][SiH3]", "etchant_smiles": "[FH:3].F", "numbered_atoms": "1 is the centre, 2 leaves it, and 3 or an atom like it attacks. Protons on N, O, S and halogens are free to move, so the names are of the starting forms.", "total_charge": 0, "method": {"search": "A learned potential (OrbMol-v2), with a correction for the solvent that we fitted to DFT, searched at random for the complexes, intermediates and saddles, with protons passing directly or by way of the other molecules. It kept only paths on which the named etchant breaks the named bond, though a water may bind the centre too, and which leave the cluster's other bonds whole. So an attack by another of the molecules, on another bond or on a capping group may be faster. Most of that search ran on a quicker network that we taught to copy the potential, which then refined the lowest. All structures are closed shells, so no path by way of radicals, or of the solid's own electrons and holes, was searched.", "structures_and_vibrations": "B3LYP-D4 in PySCF, in a C-PCM continuum of water with SMD's radii (but at least 2 Å for metals), then converged the lowest candidates, followed each saddle downhill to both its ends by relaxations in short steps, and gave the vibrations, by differences of its forces. Its basis is def2-SVP on H to F, and def2-TZVP on heavier atoms without the main groups' f functions, with diffuse functions on N, chalcogens and halogens. Every structure, vibration and energy here is from DFT or beyond. ", "energies": "Final energies are single points by PySCF, in the def2-TZVPD basis with density fitting, in SMD's continuum of water at 25 °C, with SMD18's radii for Br and I and at least 2 Å for each metal. Elements past Kr have def2's scalar-relativistic core potentials, and there is no other relativity, no spin–orbit coupling and no counterpoise correction. The second continuum is C-PCM, with 1.2 times the van der Waals radii (1.32 Å for H, and at least 2.4 Å for metals) and no surface tensions. The values in a vacuum are on the same structures. There most ions with two or more negative charges don't bind their last electrons, which only the basis holds in. CCSD(T) is a composite estimate of its basis limit in a vacuum, with ωB97M-V's solvation energy added: Hartree–Fock in quadruple zeta, MP2's correlation extrapolated from triple and quadruple zeta (both by PySCF), and Psi4's DLPNO-CCSD(T) less its local MP2 in triple zeta, with its normal cut-offs, but for a tight one on pairs and looser ones on triples. The bases are jun-cc-pV(n+d)Z for H, B to F and Al to Cl, cc-pwCVnZ for the d block, and aug-cc-pwCVnZ less its highest diffuse shell for the heavier p block, with core potentials from Cu on. The d block's outer cores and the heavier p block's d shells are correlated, and other cores are frozen. On 14 small reactions of ours, the local approximation was 0.014 eV (0.6% of their mean size) from canonical CCSD(T) on average, and at most 0.04 eV (3%), and bound every complex a little too weakly.", "charges_and_bond_orders": "Charges, Wiberg's bond orders (both in intrinsic atomic orbitals) and frontier levels are ωB97M-V's in SMD. Atoms are numbered by their lines in that point's own structure, and angles are in degrees.", "free_energies": "A free energy adds to each method's energy the zero-point and thermal terms of a rigid rotor and harmonic oscillator, with Grimme's free-rotor entropy for soft modes, at 1 mol/L. Each state is the lowest arrangement that was found for it, with no symmetry number or entropy of conformers, so values are for one bond. Changes of conformer and of hydrogen bonds, the moves of protons away from an intermediate's centre or within the reactants' and products' complexes, and a metal's uptake of water are all taken to be fast.", "barriers_and_rates": "The barrier is the largest rise in free energy along the path, from the separate reactants, their complex, or any intermediate that is reached before that rise's top. B3LYP-D4, with estimated thermal terms, judges which minima off the path are so reached. But where such a minimum seemed deep enough to raise the barrier, and its way in lay within about 30 kJ/mol of that top, ωB97M-V at 25 °C settles it for all methods. Every method's barrier is along the path that is lowest by ωB97M-V, which needn't be its own lowest. Rates are Eyring's, with no tunnelling or recrossing. The continuum is that of pure water at 25 °C at every temperature, which is a rough stand-in for a hot or concentrated bath, and its own entropy is counted in the energy. Bringing molecules together costs a gas's entropy here, so a barrier from the separate reactants probably grows too fast with temperature, by roughly 15 kJ/mol in 100 K, and these rates give no reliable activation energy."}, "known_errors": "These calculations missed their check against measurements, in every method. On 31 measured rates of molecules in water, ωB97M-V's barriers are 13 kJ/mol (17%) off on average, which is over a hundredfold in rate. It orders 49 of 53 clearly different pairs of molecules' rates rightly, but its differences are about as far off as the measured ones are large. Against 19 etch rates of Si, Ge and their compounds, each taken as one site's barrier, it's 27 kJ/mol (30%) off, and orders only 16 of 21 clear pairs rightly, so it doesn't predict selectivities. Its 22 activation energies are 30 kJ/mol (51%) too low on average. No molecule tested an oxidation, fluoride's attack on Si, or any bond of Si or Ge but Si–O, and nothing tested HfO₂, ZrO₂, a low-k film or any III–V compound but AlN. For Si–O bonds, ωB97M-V's barriers are 13 kJ/mol (19%) too high on average for four methylsiloxanes with H₃O⁺ and OH⁻, but 30 (30%) too low against six etch rates of silica. In our own tests, three new searches in place of the one, with an earlier and less thorough way of following them up, moved 102 barriers by 4 kJ/mol (6%) on average, 13 of them by over 10, and by at most 26. Converging and vibrating the structures again in a triple-zeta basis on every atom moved 21 smaller cases' barriers by 1.2 kJ/mol (1.4%) on average, and by at most 4. The forces leave out the grid's response. Adding it, on a finer grid, moved 34 structures' free energies by 0.3 kJ/mol on average (0.4% of a typical barrier), and by at most 3.", "separate_reactants": {"about": "The zero of every level is the cluster alone at 1 mol/L, and the etchant together with its waters at 1 mol/L, each in the continuum. That leaves out the coming together of HF and HF from a dilute bath, whose free energy is +4 kJ/mol by ωB97M-V at 1 mol/L, from three waters round each.", "cluster": {"centre": "Si2", "centre's_charge": 1.91, "centre's_neighbours": [{"atoms": "Si2–O5", "group": "O(Si), which leaves", "length_ang": 1.635, "bond_order": 0.7, "charge": -1.03, "hydrogen_bonds_accepted": 0}, {"atoms": "Si2–N1", "group": "NH₂", "length_ang": 1.692, "bond_order": 0.83, "charge": -1.07, "hydrogen_bonds_accepted": 0, "angle_from_the_leaving_atom": 117}, {"atoms": "Si2–O3", "group": "OH", "length_ang": 1.646, "bond_order": 0.73, "charge": -0.92, "hydrogen_bonds_accepted": 0, "angle_from_the_leaving_atom": 103}, {"atoms": "Si2–O4", "group": "OH", "length_ang": 1.642, "bond_order": 0.74, "charge": -0.92, "hydrogen_bonds_accepted": 0, "angle_from_the_leaving_atom": 107}], "highest_filled_eV": -10.074, "lowest_empty_eV": 0.682}, "etchant_with_its_waters": {"molecules": "2 HF + 3 H₂O", "highest_filled_eV": -11.835}}, "mechanism": "associative: the centre takes a new group, and the bond breaks afterwards", "lowest_path_found": [{"point": "the reactants' complex", "molecules": "Si₂H₈NO₃⁺ + HF₂⁻ + 3 H₂O", "free_energy_at_25_C_kJ_per_mol": {"ωB97M-V": -7.3, "PBE0-D3(BJ)": -11.6, "r²SCAN-D4": -16.8, "LC-ωPBE-D3(BJ)": -6.0, "ωB97M-V in C-PCM": -5.5}, "energy_without_thermal_terms_by_ωB97M-V_kJ_per_mol": -76.7, "centre": "Si2", "centre's_charge": 1.95, "centre's_neighbours": [{"atoms": "Si2–O5", "group": "O(Si), which leaves", "length_ang": 1.599, "bond_order": 0.78, "charge": -1.01, "hydrogen_bonds_accepted": 0}, {"atoms": "Si2–N1", "group": "NH₃", "length_ang": 1.825, "bond_order": 0.54, "charge": -0.82, "hydrogen_bonds_accepted": 0, "angle_from_the_leaving_atom": 106}, {"atoms": "Si2–O3", "group": "OH", "length_ang": 1.609, "bond_order": 0.82, "charge": -0.93, "hydrogen_bonds_accepted": 0, "angle_from_the_leaving_atom": 110}, {"atoms": "Si2–O4", "group": "OH", "length_ang": 1.616, "bond_order": 0.81, "charge": -0.93, "hydrogen_bonds_accepted": 0, "angle_from_the_leaving_atom": 111}]}, {"point": "saddle 1", "what": "Between the two ends of its descents, Si2–F8 forms, H20 moves from F8 to O10 and H23 moves from O10 to F7.", "unstable_mode_per_cm": "211i", "that_mode_mostly_changes": ["Si2–F8", "F8–H20", "O10–H20"], "free_energy_at_25_C_kJ_per_mol": {"ωB97M-V": 10.3, "PBE0-D3(BJ)": 12.2, "r²SCAN-D4": 0.1, "LC-ωPBE-D3(BJ)": 10.9, "ωB97M-V in C-PCM": 16.2}, "energy_without_thermal_terms_by_ωB97M-V_kJ_per_mol": -62.2, "centre": "Si2", "centre's_charge": 1.91, "centre's_neighbours": [{"atoms": "Si2–O5", "group": "O(Si), which leaves", "length_ang": 1.619, "bond_order": 0.74, "charge": -1.01, "hydrogen_bonds_accepted": 0}, {"atoms": "Si2–N1", "group": "NH₃", "length_ang": 1.85, "bond_order": 0.52, "charge": -0.79, "hydrogen_bonds_accepted": 0, "angle_from_the_leaving_atom": 97}, {"atoms": "Si2–O3", "group": "OH", "length_ang": 1.633, "bond_order": 0.77, "charge": -0.91, "hydrogen_bonds_accepted": 0, "angle_from_the_leaving_atom": 119}, {"atoms": "Si2–O4", "group": "OH", "length_ang": 1.614, "bond_order": 0.81, "charge": -0.94, "hydrogen_bonds_accepted": 0, "angle_from_the_leaving_atom": 118}, {"atoms": "Si2–F8", "group": "F", "length_ang": 2.334, "bond_order": 0.17, "charge": -0.62, "hydrogen_bonds_accepted": 1, "angle_from_the_leaving_atom": 82}], "other_changing_bonds": [{"atoms": "F7–H23", "length_ang": 1.374, "bond_order": 0.23}, {"atoms": "F8–H20", "length_ang": 1.244, "bond_order": 0.32}, {"atoms": "O10–H20", "length_ang": 1.121, "bond_order": 0.51}, {"atoms": "O10–H23", "length_ang": 1.054, "bond_order": 0.6}]}, {"point": "intermediate 1", "what": "an adduct", "molecules": "Si₂H₈NO₃F + HF + 3 H₂O", "free_energy_at_25_C_kJ_per_mol": {"ωB97M-V": -41.6, "PBE0-D3(BJ)": -39.1, "r²SCAN-D4": -48.6, "LC-ωPBE-D3(BJ)": -38.5, "ωB97M-V in C-PCM": -38.1}, "energy_without_thermal_terms_by_ωB97M-V_kJ_per_mol": -125.1, "centre": "Si2", "centre's_charge": 1.91, "centre's_neighbours": [{"atoms": "Si2–O5", "group": "O(Si), which leaves", "length_ang": 1.655, "bond_order": 0.68, "charge": -1.03, "hydrogen_bonds_accepted": 0}, {"atoms": "Si2–N1", "group": "NH₃", "length_ang": 1.942, "bond_order": 0.44, "charge": -0.77, "hydrogen_bonds_accepted": 0, "angle_from_the_leaving_atom": 88}, {"atoms": "Si2–O3", "group": "OH", "length_ang": 1.678, "bond_order": 0.68, "charge": -0.88, "hydrogen_bonds_accepted": 1, "angle_from_the_leaving_atom": 119}, {"atoms": "Si2–O4", "group": "OH", "length_ang": 1.673, "bond_order": 0.7, "charge": -0.88, "hydrogen_bonds_accepted": 1, "angle_from_the_leaving_atom": 119}, {"atoms": "Si2–F7", "group": "F", "length_ang": 1.711, "bond_order": 0.51, "charge": -0.63, "hydrogen_bonds_accepted": 0, "angle_from_the_leaving_atom": 93}]}, {"point": "saddle 2", "what": "Between the two ends of its descents, Si2–F8 forms, H15 moves from F8 to O10, H20 moves from O10 to O11 and H21 moves from O11 to O4.", "unstable_mode_per_cm": "218i", "that_mode_mostly_changes": ["F8–H15", "O10–H15", "Si2–F8"], "free_energy_at_25_C_kJ_per_mol": {"ωB97M-V": -0.6, "PBE0-D3(BJ)": 9.9, "r²SCAN-D4": -6.9, "LC-ωPBE-D3(BJ)": 4.1, "ωB97M-V in C-PCM": 9.9}, "energy_without_thermal_terms_by_ωB97M-V_kJ_per_mol": -75.0, "centre": "Si2", "centre's_charge": 1.88, "centre's_neighbours": [{"atoms": "Si2–O5", "group": "O(Si), which leaves", "length_ang": 1.695, "bond_order": 0.61, "charge": -1.04, "hydrogen_bonds_accepted": 0}, {"atoms": "Si2–N1", "group": "NH₃", "length_ang": 1.933, "bond_order": 0.46, "charge": -0.75, "hydrogen_bonds_accepted": 0, "angle_from_the_leaving_atom": 93}, {"atoms": "Si2–O3", "group": "OH", "length_ang": 1.72, "bond_order": 0.6, "charge": -0.89, "hydrogen_bonds_accepted": 1, "angle_from_the_leaving_atom": 100}, {"atoms": "Si2–O4", "group": "OH", "length_ang": 1.72, "bond_order": 0.63, "charge": -0.88, "hydrogen_bonds_accepted": 1, "angle_from_the_leaving_atom": 101}, {"atoms": "Si2–F7", "group": "F", "length_ang": 1.684, "bond_order": 0.53, "charge": -0.63, "hydrogen_bonds_accepted": 0, "angle_from_the_leaving_atom": 95}, {"atoms": "Si2–F8", "group": "F", "length_ang": 2.191, "bond_order": 0.21, "charge": -0.57, "hydrogen_bonds_accepted": 1, "angle_from_the_leaving_atom": 170}], "other_changing_bonds": [{"atoms": "F8–H15", "length_ang": 1.156, "bond_order": 0.39}, {"atoms": "O10–H15", "length_ang": 1.192, "bond_order": 0.43}]}, {"point": "intermediate 2", "what": "an adduct", "molecules": "Si₂H₉NO₃F₂ + 3 H₂O", "free_energy_at_25_C_kJ_per_mol": {"ωB97M-V": -46.3, "PBE0-D3(BJ)": -33.0, "r²SCAN-D4": -48.0, "LC-ωPBE-D3(BJ)": -40.0, "ωB97M-V in C-PCM": -42.3}, "energy_without_thermal_terms_by_ωB97M-V_kJ_per_mol": -136.6, "centre": "Si2", "centre's_charge": 1.9, "centre's_neighbours": [{"atoms": "Si2–O5", "group": "O(Si), which leaves", "length_ang": 1.726, "bond_order": 0.56, "charge": -1.02, "hydrogen_bonds_accepted": 1}, {"atoms": "Si2–N1", "group": "NH₃", "length_ang": 1.957, "bond_order": 0.44, "charge": -0.75, "hydrogen_bonds_accepted": 0, "angle_from_the_leaving_atom": 88}, {"atoms": "Si2–O3", "group": "OH₂", "length_ang": 1.913, "bond_order": 0.39, "charge": -0.7, "hydrogen_bonds_accepted": 0, "angle_from_the_leaving_atom": 88}, {"atoms": "Si2–O4", "group": "OH", "length_ang": 1.726, "bond_order": 0.61, "charge": -0.89, "hydrogen_bonds_accepted": 1, "angle_from_the_leaving_atom": 92}, {"atoms": "Si2–F7", "group": "F", "length_ang": 1.694, "bond_order": 0.51, "charge": -0.63, "hydrogen_bonds_accepted": 0, "angle_from_the_leaving_atom": 95}, {"atoms": "Si2–F8", "group": "F", "length_ang": 1.701, "bond_order": 0.51, "charge": -0.64, "hydrogen_bonds_accepted": 0, "angle_from_the_leaving_atom": 171}]}, {"point": "saddle 3", "what": "Between the two ends of its descents, H21 moves from O9 to O5, H24 moves from O11 to O9 and H25 moves from O3 to O11.", "unstable_mode_per_cm": "478i", "that_mode_mostly_changes": ["O5–H21", "O9–H21"], "free_energy_at_25_C_kJ_per_mol": {"ωB97M-V": -20.8, "PBE0-D3(BJ)": -13.4, "r²SCAN-D4": -31.8, "LC-ωPBE-D3(BJ)": -16.9, "ωB97M-V in C-PCM": -18.1}, "energy_without_thermal_terms_by_ωB97M-V_kJ_per_mol": -101.3, "centre": "Si2", "centre's_charge": 1.89, "centre's_neighbours": [{"atoms": "Si2–O5", "group": "O(Si), which leaves", "length_ang": 1.831, "bond_order": 0.47, "charge": -0.92, "hydrogen_bonds_accepted": 1}, {"atoms": "Si2–N1", "group": "NH₃", "length_ang": 1.966, "bond_order": 0.43, "charge": -0.76, "hydrogen_bonds_accepted": 0, "angle_from_the_leaving_atom": 175}, {"atoms": "Si2–O3", "group": "OH", "length_ang": 1.735, "bond_order": 0.58, "charge": -0.9, "hydrogen_bonds_accepted": 1, "angle_from_the_leaving_atom": 94}, {"atoms": "Si2–O4", "group": "OH", "length_ang": 1.738, "bond_order": 0.58, "charge": -0.9, "hydrogen_bonds_accepted": 1, "angle_from_the_leaving_atom": 93}, {"atoms": "Si2–F7", "group": "F", "length_ang": 1.714, "bond_order": 0.5, "charge": -0.65, "hydrogen_bonds_accepted": 0, "angle_from_the_leaving_atom": 90}, {"atoms": "Si2–F8", "group": "F", "length_ang": 1.722, "bond_order": 0.48, "charge": -0.64, "hydrogen_bonds_accepted": 0, "angle_from_the_leaving_atom": 88}], "other_changing_bonds": [{"atoms": "O5–H21", "length_ang": 1.266, "bond_order": 0.36}, {"atoms": "O9–H21", "length_ang": 1.161, "bond_order": 0.47}, {"atoms": "O9–H24", "length_ang": 1.038, "bond_order": 0.63}, {"atoms": "O11–H24", "length_ang": 1.51, "bond_order": 0.21}]}, {"point": "intermediate 3", "what": "an adduct", "molecules": "Si₂H₉NO₃F₂ + 3 H₂O", "free_energy_at_25_C_kJ_per_mol": {"ωB97M-V": -26.9, "PBE0-D3(BJ)": -14.5, "r²SCAN-D4": -30.7, "LC-ωPBE-D3(BJ)": -19.9, "ωB97M-V in C-PCM": -25.1}, "energy_without_thermal_terms_by_ωB97M-V_kJ_per_mol": -115.4, "centre": "Si2", "centre's_charge": 1.9, "centre's_neighbours": [{"atoms": "Si2–O5", "group": "OH(Si), which leaves", "length_ang": 1.897, "bond_order": 0.4, "charge": -0.84, "hydrogen_bonds_accepted": 0}, {"atoms": "Si2–N1", "group": "NH₃", "length_ang": 1.943, "bond_order": 0.44, "charge": -0.76, "hydrogen_bonds_accepted": 0, "angle_from_the_leaving_atom": 174}, {"atoms": "Si2–O3", "group": "OH", "length_ang": 1.74, "bond_order": 0.58, "charge": -0.91, "hydrogen_bonds_accepted": 1, "angle_from_the_leaving_atom": 92}, {"atoms": "Si2–O4", "group": "OH", "length_ang": 1.723, "bond_order": 0.59, "charge": -0.9, "hydrogen_bonds_accepted": 1, "angle_from_the_leaving_atom": 93}, {"atoms": "Si2–F7", "group": "F", "length_ang": 1.713, "bond_order": 0.49, "charge": -0.63, "hydrogen_bonds_accepted": 0, "angle_from_the_leaving_atom": 85}, {"atoms": "Si2–F8", "group": "F", "length_ang": 1.693, "bond_order": 0.51, "charge": -0.64, "hydrogen_bonds_accepted": 0, "angle_from_the_leaving_atom": 88}], "imaginary_modes_counted_as_real_per_cm": ["53i"]}, {"point": "saddle 4", "what": "Between the two ends of its descents, Si2–O5 breaks.", "unstable_mode_per_cm": "82i", "that_mode_mostly_changes": ["Si2–O5"], "free_energy_at_25_C_kJ_per_mol": {"ωB97M-V": -19.4, "PBE0-D3(BJ)": -4.1, "r²SCAN-D4": -16.8, "LC-ωPBE-D3(BJ)": -8.5, "ωB97M-V in C-PCM": -18.5}, "energy_without_thermal_terms_by_ωB97M-V_kJ_per_mol": -102.9, "centre": "Si2", "centre's_charge": 1.93, "centre's_neighbours": [{"atoms": "Si2–O5", "group": "OH(Si), which leaves", "length_ang": 2.488, "bond_order": 0.13, "charge": -0.89, "hydrogen_bonds_accepted": 0}, {"atoms": "Si2–N1", "group": "NH₃", "length_ang": 1.916, "bond_order": 0.46, "charge": -0.77, "hydrogen_bonds_accepted": 0, "angle_from_the_leaving_atom": 85}, {"atoms": "Si2–O3", "group": "OH", "length_ang": 1.691, "bond_order": 0.67, "charge": -0.91, "hydrogen_bonds_accepted": 0, "angle_from_the_leaving_atom": 77}, {"atoms": "Si2–O4", "group": "OH", "length_ang": 1.701, "bond_order": 0.65, "charge": -0.88, "hydrogen_bonds_accepted": 1, "angle_from_the_leaving_atom": 80}, {"atoms": "Si2–F7", "group": "F", "length_ang": 1.654, "bond_order": 0.56, "charge": -0.62, "hydrogen_bonds_accepted": 0, "angle_from_the_leaving_atom": 177}, {"atoms": "Si2–F8", "group": "F", "length_ang": 1.687, "bond_order": 0.54, "charge": -0.63, "hydrogen_bonds_accepted": 0, "angle_from_the_leaving_atom": 86}]}, {"point": "the products' complex", "molecules": "SiH₅NO₂F₂ + SiH₄O + 3 H₂O", "free_energy_at_25_C_kJ_per_mol": {"ωB97M-V": -57.1, "PBE0-D3(BJ)": -50.2, "r²SCAN-D4": -60.4, "LC-ωPBE-D3(BJ)": -49.7, "ωB97M-V in C-PCM": -51.9}, "energy_without_thermal_terms_by_ωB97M-V_kJ_per_mol": -138.2, "centre": "Si2", "centre's_charge": 1.96, "centre's_neighbours": [{"atoms": "Si2–O5", "group": "OH(Si), which leaves", "length_ang": 4.153, "bond_order": 0, "charge": -0.91, "hydrogen_bonds_accepted": 1}, {"atoms": "Si2–N1", "group": "NH₃", "length_ang": 1.954, "bond_order": 0.43, "charge": -0.77, "hydrogen_bonds_accepted": 0}, {"atoms": "Si2–O3", "group": "OH", "length_ang": 1.669, "bond_order": 0.7, "charge": -0.9, "hydrogen_bonds_accepted": 1}, {"atoms": "Si2–O4", "group": "OH", "length_ang": 1.652, "bond_order": 0.73, "charge": -0.91, "hydrogen_bonds_accepted": 1}, {"atoms": "Si2–F7", "group": "F", "length_ang": 1.639, "bond_order": 0.59, "charge": -0.6, "hydrogen_bonds_accepted": 0}, {"atoms": "Si2–F8", "group": "F", "length_ang": 1.685, "bond_order": 0.54, "charge": -0.63, "hydrogen_bonds_accepted": 0}], "imaginary_modes_counted_as_real_per_cm": ["3i"]}], "another_path": {"mechanism": "associative: the centre takes a new group, and the bond breaks afterwards", "points": ["the reactants' complex", "saddle 1", "intermediate 1", {"point": "saddle 5", "what": "Between the two ends of its descents, Si2–F8 forms and H15 moves from F8 to O10.", "unstable_mode_per_cm": "191i", "that_mode_mostly_changes": ["Si2–F8", "F8–H15", "O10–H15"], "free_energy_at_25_C_kJ_per_mol": {"ωB97M-V": 0.4, "PBE0-D3(BJ)": 9.0, "r²SCAN-D4": -7.8, "LC-ωPBE-D3(BJ)": 6.1, "ωB97M-V in C-PCM": 4.4}, "energy_without_thermal_terms_by_ωB97M-V_kJ_per_mol": -81.7, "centre": "Si2", "centre's_charge": 1.88, "centre's_neighbours": [{"atoms": "Si2–O5", "group": "O(Si), which leaves", "length_ang": 1.689, "bond_order": 0.62, "charge": -1.04, "hydrogen_bonds_accepted": 0}, {"atoms": "Si2–N1", "group": "NH₃", "length_ang": 1.927, "bond_order": 0.46, "charge": -0.76, "hydrogen_bonds_accepted": 0, "angle_from_the_leaving_atom": 94}, {"atoms": "Si2–O3", "group": "OH", "length_ang": 1.72, "bond_order": 0.6, "charge": -0.89, "hydrogen_bonds_accepted": 1, "angle_from_the_leaving_atom": 100}, {"atoms": "Si2–O4", "group": "OH", "length_ang": 1.716, "bond_order": 0.64, "charge": -0.88, "hydrogen_bonds_accepted": 1, "angle_from_the_leaving_atom": 103}, {"atoms": "Si2–F7", "group": "F", "length_ang": 1.682, "bond_order": 0.53, "charge": -0.63, "hydrogen_bonds_accepted": 0, "angle_from_the_leaving_atom": 95}, {"atoms": "Si2–F8", "group": "F", "length_ang": 2.289, "bond_order": 0.18, "charge": -0.59, "hydrogen_bonds_accepted": 1, "angle_from_the_leaving_atom": 170}], "other_changing_bonds": [{"atoms": "F8–H15", "length_ang": 1.168, "bond_order": 0.38}, {"atoms": "O10–H15", "length_ang": 1.181, "bond_order": 0.45}]}, {"point": "intermediate 4", "what": "an adduct", "molecules": "Si₂H₈NO₃F₂⁻ + H₃O⁺ + 2 H₂O", "free_energy_at_25_C_kJ_per_mol": {"ωB97M-V": -19.9, "PBE0-D3(BJ)": -11.7, "r²SCAN-D4": -30.1, "LC-ωPBE-D3(BJ)": -14.7, "ωB97M-V in C-PCM": -14.7}, "energy_without_thermal_terms_by_ωB97M-V_kJ_per_mol": -111.4, "centre": "Si2", "centre's_charge": 1.88, "centre's_neighbours": [{"atoms": "Si2–O5", "group": "O(Si), which leaves", "length_ang": 1.793, "bond_order": 0.51, "charge": -0.96, "hydrogen_bonds_accepted": 1}, {"atoms": "Si2–N1", "group": "NH₃", "length_ang": 1.982, "bond_order": 0.42, "charge": -0.76, "hydrogen_bonds_accepted": 0, "angle_from_the_leaving_atom": 175}, {"atoms": "Si2–O3", "group": "OH", "length_ang": 1.762, "bond_order": 0.56, "charge": -0.9, "hydrogen_bonds_accepted": 1, "angle_from_the_leaving_atom": 94}, {"atoms": "Si2–O4", "group": "OH", "length_ang": 1.743, "bond_order": 0.57, "charge": -0.9, "hydrogen_bonds_accepted": 1, "angle_from_the_leaving_atom": 95}, {"atoms": "Si2–F7", "group": "F", "length_ang": 1.727, "bond_order": 0.48, "charge": -0.64, "hydrogen_bonds_accepted": 0, "angle_from_the_leaving_atom": 89}, {"atoms": "Si2–F8", "group": "F", "length_ang": 1.706, "bond_order": 0.5, "charge": -0.65, "hydrogen_bonds_accepted": 0, "angle_from_the_leaving_atom": 91}]}, {"point": "saddle 6", "what": "Between the two ends of its descents, H21 moves from O9 to O5.", "unstable_mode_per_cm": "518i", "that_mode_mostly_changes": ["O9–H21", "O5–H21"], "free_energy_at_25_C_kJ_per_mol": {"ωB97M-V": -26.4, "PBE0-D3(BJ)": -17.5, "r²SCAN-D4": -35.7, "LC-ωPBE-D3(BJ)": -21.4, "ωB97M-V in C-PCM": -23.9}, "energy_without_thermal_terms_by_ωB97M-V_kJ_per_mol": -110.5, "note": "By ωB97M-V, with the thermal terms, it lies under a neighbouring minimum, and so is no barrier from that side.", "centre": "Si2", "centre's_charge": 1.89, "centre's_neighbours": [{"atoms": "Si2–O5", "group": "OH(Si), which leaves", "length_ang": 1.846, "bond_order": 0.45, "charge": -0.89, "hydrogen_bonds_accepted": 0}, {"atoms": "Si2–N1", "group": "NH₃", "length_ang": 1.96, "bond_order": 0.43, "charge": -0.76, "hydrogen_bonds_accepted": 0, "angle_from_the_leaving_atom": 174}, {"atoms": "Si2–O3", "group": "OH", "length_ang": 1.749, "bond_order": 0.57, "charge": -0.91, "hydrogen_bonds_accepted": 1, "angle_from_the_leaving_atom": 93}, {"atoms": "Si2–O4", "group": "OH", "length_ang": 1.732, "bond_order": 0.58, "charge": -0.9, "hydrogen_bonds_accepted": 1, "angle_from_the_leaving_atom": 94}, {"atoms": "Si2–F7", "group": "F", "length_ang": 1.72, "bond_order": 0.49, "charge": -0.63, "hydrogen_bonds_accepted": 0, "angle_from_the_leaving_atom": 87}, {"atoms": "Si2–F8", "group": "F", "length_ang": 1.699, "bond_order": 0.51, "charge": -0.65, "hydrogen_bonds_accepted": 0, "angle_from_the_leaving_atom": 89}], "other_changing_bonds": [{"atoms": "O5–H21", "length_ang": 1.19, "bond_order": 0.43}, {"atoms": "O9–H21", "length_ang": 1.226, "bond_order": 0.4}]}, "intermediate 3", "saddle 4", "the products' complex"]}, "net_reaction": {"about": "That bond's reaction with the neutral reagent, between separate molecules in the continuum with no explicit water, each at 1 mol/L but for water, which is pure. Against eight measured equilibria, ωB97M-V's net reactions are 28 kJ/mol (109%) too favourable for the four in which HF replaces a borate's OH, and 6 (47%) off on average for the rest. Against the NBS tables (Wagman et al., J. Phys. Chem. Ref. Data 11, Suppl. 2, 1982), ωB97M-V in SMD hydrates a lone HF 14 kJ/mol (43%) too weakly, and a water 4 kJ/mol (16%) too strongly, which by itself makes the side with HF too high.", "smiles": "F + N[Si](O)(O)O[SiH3] >> N[Si](O)(O)F + O[SiH3]", "free_energy_at_25_C_kJ_per_mol": {"ωB97M-V": -33.1, "PBE0-D3(BJ)": -31.2, "r²SCAN-D4": -35.5, "LC-ωPBE-D3(BJ)": -30.6, "CCSD(T)": -31.0, "ωB97M-V in C-PCM": -29.8}, "energy_without_thermal_terms_by_ωB97M-V_kJ_per_mol": -26.9}, "other_saddles_or_held_points": {"about": "These are the structures' own B3LYP-D4 energies, with no thermal terms, above the reactants' complex. None is on the paths above.", "list": [{"between": ["the products' complex", "intermediate 1"], "is_a_saddle": true, "energy_kJ_per_mol": 41.0, "changing_bonds_ang": ["Si–O 2.28"]}]}, "starts_in_the_search": 10244, "series": ["Si–OSiH₃, with OH or NH₂ on the centre, in which what changes is the number of NH₂ groups on the centre", "Si(NH₂)(OH)₂–OSiH₃ with each etchant"], "structures_ang": {"the separate cluster": ["N 1.015 1.491 1.122", "Si -0.299 0.729 0.376", "O -1.072 -0.232 1.466", "O -1.220 1.950 -0.220", "O 0.027 -0.289 -0.861", "Si 0.320 -1.846 -1.307", "H 1.499 2.260 0.663", "H 1.644 0.965 1.724", "H -1.303 0.148 2.327", "H -1.840 1.751 -0.938", "H -0.870 -2.689 -1.037", "H 0.619 -1.855 -2.758", "H 1.481 -2.383 -0.555"], "the reactants' complex": ["N -0.675 -1.102 -0.298", "Si -0.995 0.603 0.270", "O 0.054 0.886 1.457", "O -0.867 1.547 -1.034", "O -2.491 0.598 0.835", "Si -4.104 0.956 0.855", "F 1.667 -1.201 -1.865", "F 2.891 -1.626 0.022", "O 1.655 1.475 -1.933", "O 2.580 1.025 0.724", "O 0.841 -2.566 1.595", "H -1.502 -1.555 -0.707", "H 0.079 -1.137 -1.019", "H 1.035 0.956 1.237", "H 0.033 1.633 -1.456", "H -4.859 -0.248 0.440", "H -4.371 2.074 -0.079", "H -4.472 1.340 2.236", "H 1.745 0.506 -2.097", "H 2.313 -1.438 -0.920", "H -0.320 -1.712 0.478", "H 1.962 1.922 -2.736", "H 2.815 0.083 0.576", "H 2.459 1.377 -0.183", "H 0.867 -2.135 2.464", "H 1.657 -2.264 1.139"], "saddle 1": ["N -0.460 1.052 2.416", "Si 0.702 0.144 1.300", "O 1.996 0.229 2.292", "O -0.090 -1.260 1.217", "O 0.600 1.155 0.040", "Si 1.296 1.566 -1.402", "F -0.823 -2.230 -1.041", "F 2.338 -0.850 -0.035", "O -2.806 1.216 0.842", "O 1.516 -2.370 -1.647", "O -2.200 -0.024 -1.526", "H -0.138 1.996 2.657", "H -0.624 0.560 3.302", "H 2.794 -0.194 1.937", "H -0.381 -1.657 0.345", "H 1.141 0.486 -2.399", "H 0.577 2.772 -1.876", "H 2.728 1.894 -1.216", "H -2.974 -0.261 -2.057", "H 1.946 -1.652 -0.901", "H -3.576 0.766 1.221", "H -1.385 1.149 1.934", "H 0.478 -2.344 -1.469", "H 1.672 -2.012 -2.537", "H -1.706 -0.872 -1.390", "H -2.622 0.740 -0.008"], "intermediate 1": ["N -1.266 -0.291 1.083", "Si -0.043 1.067 0.427", "O -0.794 0.898 -1.064", "O 1.200 0.050 0.896", "O -0.691 2.110 1.538", "Si -0.411 3.661 2.017", "F 1.046 2.236 -0.186", "F -1.332 -2.921 -0.435", "O 1.390 -2.661 0.257", "O -0.858 -1.535 -2.298", "O 1.745 -2.176 -2.433", "H -1.213 -1.196 0.595", "H -2.238 0.024 1.006", "H -0.469 1.516 -1.738", "H 2.087 0.406 0.733", "H 0.978 3.822 2.511", "H -1.357 3.951 3.121", "H -0.652 4.614 0.906", "H -1.103 -0.482 2.076", "H -1.150 -2.316 -1.307", "H 0.455 -2.918 0.139", "H 1.338 -1.726 0.556", "H -0.882 -0.623 -1.911", "H 0.109 -1.714 -2.471", "H 2.350 -1.429 -2.557", "H 1.761 -2.367 -1.461"], "saddle 2": ["N -1.938 -1.046 -0.710", "Si -0.883 0.546 -0.414", "O -0.007 -0.384 0.737", "O 0.321 1.774 -0.420", "O -2.058 1.233 0.598", "Si -2.242 1.283 2.220", "F -1.562 1.126 -1.842", "F 0.350 -0.509 -1.885", "O 0.647 -3.029 0.533", "O 2.595 -0.875 -1.306", "O 2.936 1.367 -0.078", "H -2.051 -1.598 0.145", "H -2.876 -0.810 -1.045", "H 3.147 -0.914 -2.104", "H 1.456 -0.707 -1.616", "H -3.384 2.182 2.523", "H -1.033 1.812 2.903", "H -2.544 -0.061 2.782", "H -1.511 -1.660 -1.409", "H 2.855 -0.028 -0.801", "H 1.969 1.602 -0.150", "H 1.336 -3.073 -0.146", "H 0.155 2.477 -1.064", "H 0.422 -2.068 0.589", "H 3.122 1.303 0.872", "H 0.779 0.058 1.088"], "intermediate 2": ["N 0.840 -1.780 -1.713", "Si 0.034 -0.016 -1.451", "O 1.662 0.411 -0.543", "O -0.606 1.566 -1.196", "O -0.574 -0.585 0.060", "Si -2.117 -0.925 0.509", "F -1.286 -0.577 -2.352", "F 0.869 0.466 -2.854", "O 1.115 -1.321 2.163", "O -0.796 2.696 1.227", "O 1.525 1.405 1.824", "H 0.154 -2.524 -1.558", "H 1.205 -1.903 -2.662", "H 0.650 1.869 1.780", "H -0.793 2.287 0.318", "H -3.061 0.160 0.145", "H -2.117 -1.083 1.985", "H -2.594 -2.194 -0.097", "H 1.617 -1.956 -1.070", "H -1.628 2.414 1.636", "H 0.528 -1.158 1.390", "H 0.553 -1.759 2.820", "H -0.417 2.185 -1.914", "H 1.351 0.539 2.253", "H 1.614 0.850 0.385", "H 2.276 0.933 -1.084"], "saddle 3": ["N 0.521 -0.600 -2.759", "Si 0.002 -0.793 -0.873", "O 1.570 -0.247 -0.368", "O -0.561 0.851 -0.861", "O -0.572 -1.111 0.837", "Si -1.819 -2.126 1.268", "F 0.574 -2.406 -0.975", "F -1.531 -1.346 -1.427", "O 0.147 0.424 2.574", "O 0.431 3.286 -0.306", "O 1.966 1.713 1.363", "H -0.283 -0.666 -3.389", "H 0.961 0.307 -2.930", "H 1.506 2.456 0.906", "H -0.293 3.792 0.093", "H -1.673 -3.459 0.645", "H -3.143 -1.553 0.931", "H -1.731 -2.262 2.744", "H 1.188 -1.319 -3.053", "H 0.035 2.402 -0.537", "H -0.193 -0.299 1.732", "H -0.601 1.001 2.804", "H -1.511 0.914 -1.023", "H 0.886 1.030 2.168", "H 1.937 0.990 0.671", "H 2.186 -0.979 -0.236"], "intermediate 3": ["N 0.872 -0.324 -2.877", "Si 0.014 -0.421 -1.136", "O 1.535 -0.758 -0.362", "O 0.213 1.268 -0.855", "O -0.935 -0.676 0.486", "Si -1.796 -2.060 0.917", "F -0.257 -2.092 -1.397", "F -1.466 -0.094 -1.890", "O -0.492 0.970 2.324", "O -1.387 2.885 0.583", "O 2.172 0.639 1.877", "H 1.757 0.190 -2.834", "H 1.087 -1.252 -3.254", "H 2.637 0.077 2.515", "H -0.841 2.343 -0.047", "H -0.886 -3.205 1.133", "H -2.804 -2.364 -0.116", "H -2.459 -1.707 2.193", "H 0.284 0.149 -3.569", "H -1.014 3.778 0.541", "H -0.759 0.024 1.257", "H -0.776 1.809 1.888", "H 1.072 1.496 -0.474", "H 0.499 0.965 2.292", "H 2.004 0.063 1.085", "H 1.727 -1.702 -0.280"], "saddle 4": ["N -1.824 -0.654 0.097", "Si -1.349 0.410 -1.424", "O -2.011 1.720 -0.586", "O -0.200 -0.797 -1.768", "O 0.550 1.185 -0.015", "Si 0.345 2.369 1.126", "F -2.647 -0.127 -2.298", "F -0.719 1.409 -2.628", "O 0.211 -1.322 2.201", "O 1.283 -2.335 -0.128", "O 2.887 -0.126 -0.153", "H -1.104 -0.684 0.838", "H -2.687 -0.318 0.533", "H 1.430 0.719 -0.063", "H 1.394 -3.243 -0.447", "H -0.690 1.986 2.113", "H -0.027 3.653 0.488", "H 1.638 2.548 1.838", "H -1.987 -1.630 -0.172", "H 0.684 -1.874 -0.773", "H 3.408 -0.026 0.659", "H 0.637 -1.819 1.466", "H 0.390 -0.564 -2.499", "H -0.182 -2.003 2.767", "H 2.505 -1.034 -0.106", "H -1.935 2.557 -1.066"], "the products' complex": ["N -2.385 -1.852 -0.200", "Si -1.771 -0.069 -0.713", "O -1.760 0.276 0.920", "O -0.499 -0.802 -1.470", "O 1.895 1.352 0.624", "Si 1.478 2.865 1.154", "F -3.183 0.064 -1.535", "F -1.328 1.496 -1.155", "O 1.642 0.730 -2.041", "O 0.991 -2.662 -0.056", "O 0.790 -0.709 1.898", "H -1.715 -2.337 0.405", "H -3.273 -1.821 0.311", "H 1.524 0.562 1.121", "H 1.875 -2.745 -0.444", "H 2.291 3.263 2.332", "H 0.042 2.911 1.531", "H 1.741 3.799 0.035", "H -2.534 -2.456 -1.015", "H 0.495 -2.072 -0.671", "H -0.146 -0.466 1.751", "H 1.826 0.962 -1.098", "H 0.236 -0.208 -1.779", "H 2.394 0.187 -2.320", "H 0.936 -1.470 1.285", "H -1.562 1.201 1.132"], "saddle 5": ["N -1.888 -0.939 -0.929", "Si -0.887 0.652 -0.506", "O -0.028 -0.335 0.611", "O 0.338 1.852 -0.446", "O -2.080 1.286 0.508", "Si -2.375 1.195 2.113", "F -1.532 1.295 -1.920", "F 0.415 -0.353 -2.098", "O 1.270 -2.690 0.339", "O 2.524 -1.045 -1.332", "O 2.965 1.270 -0.160", "H -2.005 -1.553 -0.118", "H -2.823 -0.714 -1.281", "H 2.826 -0.237 -0.813", "H 1.472 -0.702 -1.746", "H -2.724 -0.190 2.527", "H -3.527 2.080 2.416", "H -1.208 1.643 2.918", "H -1.411 -1.482 -1.655", "H 2.268 -1.739 -0.659", "H 2.014 1.552 -0.229", "H 1.630 -2.929 1.206", "H 0.203 2.578 -1.071", "H 0.685 -1.905 0.501", "H 3.172 1.282 0.787", "H 0.706 0.129 1.036"], "intermediate 4": ["N 0.927 -0.266 -2.849", "Si 0.024 -0.441 -1.094", "O 1.600 -0.619 -0.329", "O 0.115 1.289 -0.896", "O -0.881 -0.718 0.429", "Si -1.679 -2.094 0.866", "F -0.030 -2.138 -1.409", "F -1.437 -0.250 -1.953", "O -0.444 0.963 2.234", "O -1.236 2.896 0.718", "O 2.086 0.806 1.868", "H 1.851 0.163 -2.759", "H 1.063 -1.173 -3.304", "H 2.560 0.271 2.524", "H -0.846 2.331 -0.012", "H -0.756 -3.218 1.162", "H -2.662 -2.528 -0.156", "H -2.414 -1.768 2.116", "H 0.386 0.314 -3.495", "H -2.196 2.881 0.582", "H -0.665 0.235 1.505", "H -0.779 1.820 1.798", "H 0.987 1.580 -0.597", "H 0.583 0.986 2.213", "H 1.983 0.222 1.058", "H 1.857 -1.545 -0.221"], "saddle 6": ["N 0.863 -0.329 -2.862", "Si -0.006 -0.436 -1.109", "O 1.541 -0.736 -0.351", "O 0.185 1.269 -0.872", "O -0.926 -0.678 0.473", "Si -1.788 -2.044 0.897", "F -0.223 -2.118 -1.393", "F -1.480 -0.136 -1.899", "O -0.485 0.920 2.231", "O -1.351 2.864 0.629", "O 2.131 0.671 1.875", "H 1.774 0.135 -2.804", "H 1.027 -1.254 -3.270", "H 2.591 0.118 2.524", "H -0.829 2.339 -0.039", "H -0.898 -3.202 1.141", "H -2.799 -2.377 -0.129", "H -2.471 -1.693 2.166", "H 0.300 0.197 -3.535", "H -0.955 3.748 0.630", "H -0.724 0.109 1.343", "H -0.783 1.781 1.825", "H 1.054 1.508 -0.522", "H 0.518 0.931 2.233", "H 1.991 0.091 1.076", "H 1.742 -1.677 -0.257"]}, "run_times": ["search by a learned potential (OrbMol-v2) plus a model of solvation (26 atoms): 951 s on 32 vCPUs (Intel Xeon).", "convergence of saddles, with the descents to their ends, by B3LYP-D4 in C-PCM water, in PySCF, 8 runs (26 atoms): 466 to 794 s each on 8 vCPUs (AMD EPYC, Intel Xeon).", "relaxation of the lowest candidates by B3LYP-D4 in C-PCM water, in PySCF, 6 runs (26 atoms): 385 to 685 s each on 8 vCPUs (AMD EPYC, Intel Xeon).", "vibrations by B3LYP-D4 in C-PCM water, in PySCF, 12 runs (26 atoms): 696 to 1,132 s each on 16 vCPUs (AMD EPYC, Intel Xeon).", "def2-TZVPD single points in PySCF, in four functionals in SMD water, and in ωB97M-V also in C-PCM and a vacuum, 18 runs (2 to 26 atoms): 11 to 1,333 s each on 4 vCPUs (AMD EPYC, Intel Xeon).", "search by a learned potential (OrbMol-v2) plus a model of solvation, 2 runs (13 atoms): 108 to 159 s each on 16 vCPUs (AMD EPYC).", "relaxation of the lowest candidates by B3LYP-D4 in C-PCM water, in PySCF, 5 runs (2 to 13 atoms): 12 to 188 s each on 4 vCPUs (AMD EPYC).", "vibrations by B3LYP-D4 in C-PCM water, in PySCF, 5 runs (2 to 13 atoms): 7 to 245 s each on 4 vCPUs (AMD EPYC).", "search by a learned potential (OrbMol-v2) plus a model of solvation, 3 runs (2 to 9 atoms): 11 to 216 s each on 4 vCPUs (AMD EPYC)."]}